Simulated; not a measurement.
{"formula": "RbNaSr2Br6", "space_group": "R3", "property": "spin–orbit splittings at the band edges", "method": {"name": "r²SCAN with spin–orbit coupling", "program": "dft", "known_error": "In our tests on 11 semiconductors with no atom heavier than tellurium, r²SCAN's split-off energies were typically 5% under the measured ones (in Carrier and Wei, arXiv:cond-mat/0403409), while its gaps are usually too narrow, and its spin splittings have had only one test against measurement (Sakano et al., arXiv:1205.3005)."}, "notes": ["The bands, and so the gap, were made self-consistent with spin–orbit coupling, with no atom moved.", "The remaining notes are on the crystal's structure and ground state.", "The gap of a halide in r²SCAN+rVV10 is typically 25 to 35% too narrow, by our tests."], "values": {"r²SCAN_gap_without_the_coupling_eV": 5.17, "r²SCAN_gap_with_the_coupling_eV": 5.04, "valence_top_at": "Γ", "conduction_bottom_at": "Γ", "valence_spin_splitting_meV": 0, "valence_spin_splitting_coefficient_α_eV_Å": "under 0.05", "conduction_spin_splitting_meV": 0, "conduction_spin_splitting_coefficient_α_eV_Å": "under 0.05"}, "structure": {"cell": {"a": 7.854, "c": 20.543}, "sites": [["Rb", "3a", 0, 0, 0], ["Na", "3a", 0, 0, 0.4795], ["Sr", "3a", 0, 0, 0.2787], ["Sr", "3a", 0, 0, 0.7889], ["Br", "9b", 0.0022, 0.3159, 0.8769], ["Br", "9b", 0.0241, 0.6111, 0.0461]], "relaxed_in": "r²SCAN+rVV10", "starting_structure": "a calculated one from the Alexandria database"}, "ground_state": {"method": "r²SCAN+rVV10", "program": "dft", "energy_above_hull_meV_per_atom": 72, "magnetic_order": "none"}, "notes_on_the_results": {"notes": ["Without the coupling, neither edge is a threefold level that lies clear of the other bands, so no split-off energy is given.", "Spins at the valence edge: the band's two branches lie within 1 meV of each other. Near Γ they have no splitting that is linear in k, or one with a coefficient under 0.05 eV Å. The fit gives about 0.022, which is too small to be resolved here.", "Spins at the conduction edge: the band's two branches lie within 1 meV of each other. Near Γ they have no splitting that is linear in k, or one with a coefficient under 0.05 eV Å."]}, "run_times": {"this_property": ["r²SCAN single point, 2 runs (10 atoms): 4 s (3×3×3 k-mesh) and 9 s (5×5×5 k-mesh) on 4 vCPUs (AMD EPYC).", "r²SCAN single point with band energies, 2 runs (10 atoms, 3×3×3 k-mesh): 9 s (bands at 23 k-points) and 13 s (bands at 53 k-points) on 4 vCPUs (AMD EPYC).", "r²SCAN+SOC single point with band energies (10 atoms, 3×3×3 k-mesh, with a search for the band edges over many further k-points): 16 s on 16 vCPUs (AMD EPYC).", "Together these used 6.6 vCPU-minutes."]}}